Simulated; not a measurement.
{"formula": "Cs2TlVOF5", "space_group": "I4mm", "property": "magnetic ground state among collinear orders", "method": {"name": "r²SCAN+U (U = 1 eV on V)", "program": "dft", "known_error": "On oxides and halides with a U in our tests, it told rightly whether a magnet has a net moment or is an antiferromagnet in 158 of 184, missed measured ordered moments by 0.3 μB on average, and gave an order to 10 of 11 that really have none. Its competing phases and elements may have used any of our builds. Put on one zero, their energies agreed within 0.13 meV per atom in nine of ten, but about one magnetic run in fifty ended in another state."}, "notes": ["The moments are spins alone, and a site's is that within a sphere whose radius is about 0.4 of its atom's shortest bond.", "The values with spin–orbit coupling rest on a further run, with no atom moved and the spins started along c. All the others leave it out.", "In our tests on five chlorides and bromides, the gap in r²SCAN with a U was up to 1.5 eV too narrow. We have tested no fluoride, whose gap may be several eV too narrow.", "A U can give moments to a compound with one d electron that really has none, as it does the metal SrVO₃, and VO₂, whose ions really pair."], "caution": "Some of these results are doubtful; see the notes after them.", "structure": {"cell": {"a": 6.519, "c": 9.096}, "sites": [["Cs", "4b", 0, 0.5, 0], ["Tl", "2a", 0, 0, 0.2506], ["V", "2a", 0, 0, 0.7631], ["O", "2a", 0, 0, 0.9438], ["F", "2a", 0, 0, 0.5397], ["F", "8c", 0.2096, 0.2096, 0.7392]], "relaxed_in": "r²SCAN+U (U = 1 eV on V)", "starting_structure": "a calculated one from the Open Quantum Materials Database"}, "values": {"magnetic_order": "ferromagnetic", "kind_of_order_is_decided_in_this_method": false, "net_moment_μB_per_formula_unit": 1.0, "magnetisation_T": 0.06, "site_moments_μB": {"V": 0.75, "O": -0.11}, "with_spin_orbit": {"sizes_of_spin_moments_μB": {"V": 0.75}, "net_spin_moment_μB_per_formula_unit": 1.0}, "without_it_on_the_same_k_points": {"sizes_of_spin_moments_μB": {"V": 0.75}, "net_spin_moment_μB_per_formula_unit": 1.0}}, "ground_state": {"method": "r²SCAN+U", "program": "dft", "energy_above_hull_meV_per_atom": 0}, "notes_on_the_results": {"notes": ["The lowest orders that were compared lie within 1 meV per magnetic atom of each other, so in this method the crystal would order only below about 10 K, if at all, unless other pairs of spins couple more strongly.", "The magnetic order is undecided, since the lowest states are too close to rank with confidence. One of them has opposed spins and no net moment, and the values are for another.", "This is the lowest state found from five collinear starts. With the full k-points, and relaxed only where that promised a gain, the best other state, in which the share of V–V pairs that are opposed is half at 6.48 Å and half at 6.52 Å, lies within 0.1 meV per V of it.", "The electrons with a U may settle in several states, and this is the lowest that a search found in this cell."]}}